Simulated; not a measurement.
{"formula": "Hg4ZnTe5", "space_group": "R3m", "property": "plasma frequency and Fermi velocity", "method": {"name": "r²SCAN+rVV10", "program": "The DFT code and BoltzTraP2 26.3.1", "known_error": "In our tests on 28 metals, its plasma frequencies missed the measured ones by 13% in the median and were mostly too high, most of all in the magnets Fe and FeSn, at 1.7 and 2.6 times the measured."}, "caution": "Some of these results are doubtful; see the notes after them.", "structure": {"cell": {"a": 4.548, "c": 55.91}, "sites": [["Hg", "3a", 0, 0, 0], ["Hg", "3a", 0, 0, 0.1967], ["Hg", "3a", 0, 0, 0.4015], ["Hg", "3a", 0, 0, 0.5984], ["Zn", "3a", 0, 0, 0.7998], ["Te", "3a", 0, 0, 0.1462], ["Te", "3a", 0, 0, 0.3513], ["Te", "3a", 0, 0, 0.5482], ["Te", "3a", 0, 0, 0.7527], ["Te", "3a", 0, 0, 0.9497]], "relaxed_in": "r²SCAN+rVV10", "starting_structure": "a calculated one from the Materials Project"}, "values": {"plasma_frequency_eV": null, "rms_fermi_velocity_1e5_m_per_s": null, "resistivity_times_mean_free_path_1e-16_ohm_m2": null}, "ground_state": {"method": "r²SCAN+rVV10", "program": "dft", "energy_above_hull_meV_per_atom": 14, "magnetic_order": "none"}, "notes_on_the_results": {"notes": ["BoltzTraP2 interpolated the bands from 1169 irreducible k-points. The sums over the Fermi surface are at 300 K, without spin–orbit coupling. The plasma frequency is Drude's, unscreened. All electrons are taken to have one mean free path λ, which isn't calculated. Correlations that make electrons heavier are left out. The figures below failed a check, so they are only a guide, and aren't given as values.", "The plasma frequency is 0.20 eV in the ab plane and 0.14 along c, with a root mean square of 0.18. The root-mean-square velocity is 4.77 × 10⁵ m/s.", "The resistivity times λ is 7700 × 10⁻¹⁶ Ω m² in the ab plane and 17000 along c, with a harmonic mean of 9400. A product of over 999 isn't given as a value, since it is only rough, and the k-mesh's noise can make it far too low.", "With under 0.02 states per eV and atom at the Fermi level the sums are unsure, since the k-meshes may miss or misjudge such small pockets of carriers. The valence and conduction bands overlap by next to nothing, if at all, so the number of carriers depends strongly on the temperature.", "A plasma frequency under 0.2 eV may be mostly the k-mesh's noise.", "The remaining notes are on the crystal's structure and ground state.", "The ground state's bands, in r²SCAN+rVV10, touch or overlap only slightly, and that functional can close a real gap."]}, "run_times": {"this_property": ["r²SCAN+rVV10 single point with band energies, 9 runs (10 atoms, 169 k-points): from 14 s (bands at 28 k-points) to 2.0 min (bands at 1,169 k-points) on 16 vCPUs (AMD EPYC), summing to 6.7 min.", "BoltzTraP2, band interpolation and Boltzmann transport, 5 runs (10 atoms, 6 bands): from 2 s (28 irreducible k-points) to 8 s (1,169 irreducible k-points) on 4 vCPUs (AMD EPYC), summing to 17 s.", "Together these used 1.8 vCPU-hours."]}}